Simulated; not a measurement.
{"formula": "Ba3Gd2P4S16", "space_group": "Pbcn", "property": "relaxed structure and ground state", "method": {"name": "LDA", "program": "dft", "in_general": "The crystal is relaxed with density functional theory in a plane-wave PAW code, using LDA, the local density approximation, with spin. DFT starts from a learned potential's guess (PET-MAD or PET-OMat) where that lies near the starting structure, and from the starting structure too where the guess goes far. A few collinear magnetic orders are tried wherever a moment survives, and the relaxation keeps the starting symmetry unless such an order lowers it. All this is at 0 K, for perfectly ordered crystals, without zero-point energy, spin–orbit coupling, a Hubbard U or long-range dispersion forces.", "caveats": ["Its PAW files were made for PBE, and in tests two programs' LDA formation energies typically differed by 0.01 eV per atom, and by 0.02 in oxides."]}, "structure": {"cell": {"a": 18.651, "b": 10.063, "c": 12.379}, "sites": [["Ba", "4c", 0, 0.1207, 0.25], ["Ba", "8d", 0.2288, 0.2157, 0.6141], ["Gd", "8d", 0.0746, 0.3711, 0.8875], ["P", "8d", 0.1041, 0.4954, 0.1393], ["P", "8d", 0.131, 0.0552, 0.9532], ["S", "8d", 0.015, 0.3857, 0.0996], ["S", "8d", 0.0297, 0.1155, 0.9141], ["S", "8d", 0.0695, 0.3147, 0.6675], ["S", "8d", 0.146, 0.0634, 0.118], ["S", "8d", 0.1504, 0.1277, 0.3946], ["S", "8d", 0.1545, 0.4314, 0.2724], ["S", "8d", 0.1724, 0.4939, 0.5126], ["S", "8d", 0.1953, 0.2031, 0.8888]], "relaxed_in": "LDA", "starting_structure": "a measured one from the Crystallography Open Database", "before_relaxation": {"space_group": "Pbcn", "cell": {"a": 19.127, "b": 10.28, "c": 12.648}, "sites": [["Ba", "4c", 0, 0.1196, 0.25], ["Ba", "8d", 0.2279, 0.2108, 0.6111], ["Gd", "8d", 0.0737, 0.3714, 0.8871], ["P", "8d", 0.1032, 0.4957, 0.1396], ["P", "8d", 0.131, 0.0597, 0.9517], ["S", "8d", 0.0167, 0.3871, 0.1005], ["S", "8d", 0.032, 0.1165, 0.9139], ["S", "8d", 0.0699, 0.3188, 0.6674], ["S", "8d", 0.1464, 0.0685, 0.1126], ["S", "8d", 0.1505, 0.1185, 0.3946], ["S", "8d", 0.1529, 0.4325, 0.2688], ["S", "8d", 0.1688, 0.4931, 0.5148], ["S", "8d", 0.193, 0.205, 0.8859]]}}, "values": {"volume_Å3_per_atom": 23.23, "density_g_per_cm3": 3.9, "formation_energy_eV_per_atom": -1.25, "band_gap_eV": 1.52, "least_direct_gap_eV": 1.52, "magnetic_order": "antiferromagnetic", "net_spin_moment_μB_per_formula_unit": 0.0, "largest_atomic_spin_moment_μB": 6.87}, "measured": ["The calculation began from the structure of COD 4000672 (Klawitter et al., Chemistry of Materials, 2005, doi:10.1021/cm051860n)."], "notes_on_the_results": {"notes": ["Relaxed Ba₃Gd₂P₄S₁₆: space group Pbcn, 100 atoms in the primitive cell, 23.23 Å³ per atom, 3.90 g/cm³", "Neighbours: Ba1 has 8 S at 3.18 to 3.33 Å. Ba2 has 9 S at 3.16 to 3.46 Å. Gd has 8 S at 2.73 to 2.97 Å. P1 and P2 have 4 S at 2.00 to 2.07 Å. S1 and S3 have 1 P at 2.05 Å, 2 Gd at 2.78 to 2.97 Å and 1 Ba at 3.20 to 3.26 Å. S2 and S6 have 1 P at 2.00 to 2.04 Å, 1 Gd at 2.73 to 2.86 Å and 1 Ba at 3.18 to 3.28 Å. S4 has 1 P at 2.06 Å and 3 Ba (1 at 3.20, 1 at 3.22 and 1 at 3.23 Å). S5 has 1 P at 2.01 Å and 2 Ba at 3.21 and 3.33 Å. S7 and S8 have 1 P at 2.02 to 2.07 Å, 1 Gd at 2.75 to 2.81 Å and 2 Ba at 3.16 to 3.46 Å. The shortest Ba–P distance is 3.74 Å.", "Formation energy: −1.250 eV per atom, from bcc Ba (space group Im-3m), hcp Gd (space group P6_3/mmc, antiferromagnetic in LDA, unlike the real metal), black P (space group Cmce; measured enthalpies usually start from red P or else from white P, which lies higher) and orthorhombic S₈ (space group Fddd).", "Magnetism: undecided, since the lowest states are too close to rank with confidence. One has a net moment of 3.5 μB per formula unit, and the results here are for another, which is antiferromagnetic, with no net moment. Spins are parallel out to 4.40 Å, and opposed in all of the Gd–Gd pairs at 4.72 Å and in all at 6.71 Å. The spins form (010) layers 2.4 to 2.6 Å apart, two up and two down. The moments within atomic spheres, whose radii are about 0.4 of each atom's shortest bond and so grow with it, are Gd ±6.87 μB. A doubled cell would be over our limit of 160 atoms, so spins that are one cell apart were parallel in every start.", "This is the lowest state found from 25 collinear starts. On the structure relaxed from parallel spins, rougher runs with fewer k-points give the states these energies in meV per Gd, by the share of Gd–Gd pairs that are opposed: this order (none at 4.40 Å, all at 4.72 Å and all at 8.25 Å), −0.7; none at 4.40 Å, all at 4.72 Å and none at 8.25 Å, −0.7; half at 4.40 Å, all at 4.72 Å and half at 8.25 Å, −0.5; 1/4 at 4.40 Å, 3/4 at 4.72 Å and 3/4 at 8.25 Å, −0.5; all at 4.40 Å, all at 4.72 Å and all at 8.25 Å, −0.4; parallel, 0. With the full k-points, and relaxed only where that promised a gain, this state lies 0.7 meV per Gd below parallel spins. Relaxing this order promised next to no gain, so its structure is the one to which the parallel start relaxed. The list leaves out further states, from −0.5 up.", "Band gap (LDA): 1.52 eV, direct, at Γ. The conduction bands are as low at the zone-boundary point k = (0, 0.5, 0), to within 0.01 eV. Here k is in the reciprocal axes of the conventional cell."]}, "run_times": {"this_calculation": ["The learned potential PET-OMat, first guess at the structure, which DFT may not use (100 atoms): 11 s on 4 vCPUs (AMD EPYC).", "LDA single point, 29 runs (100 atoms, spin-polarised): from 29 s (4 k-points, light settings) to 5.5 min (16 k-points) on 16 vCPUs, summing to 46 min.", "LDA relaxation (100 atoms, 4 k-points, spin-polarised, 8 steps): 6.4 min on 16 vCPUs (Intel Xeon).", "LDA single point with band energies, 2 runs (100 atoms, 16 k-points, spin-polarised): 7.1 min (bands at 9 k-points) and 11 min (bands at 19 k-points) on 16 vCPUs (Intel Xeon).", "Together these used 19 vCPU-hours."]}}